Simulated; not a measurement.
{"step": "Ru(CH2C(CH)CH2)(CO)3* → Ru(CO)3* + CH2C(CH)CH2*", "face": "RuAl(110)", "about": "Part of a network of reactions for the thermal atomic layer deposition of RuAl on itself. The slab was cut from the crystal at rev-vdW-DF2's lattice (a = 2.993 Å), and is 6.3 Å thick, with its lowest 50% of atoms held and Al and Ru outermost. In rev-vdW-DF2 its surface energy is 42% above that of the lowest face that was tried, (100), at chemical potentials midway between those of the film's equilibria with its two neighbouring solids. In rev-vdW-DF2's tests of this slab with Cl, CO and an adatom, a finer k-mesh than the energies' moved an energy of adsorption by up to 0.007 eV (0.4%), a wider cell (where the site was the same) by 0.01 eV (0.6%), and more held layers by 0.05 eV (2.7%), where the percentages are of those energies' mean size. The clean slab has no moment in rev-vdW-DF2, but r²SCAN+rVV10 has a magnetic state that is 1 meV an atom lower, which isn't used.", "method": "Plane-wave PAW DFT in our DFT code. rev-vdW-DF2 made the structures and vibrations, from starts that learned potentials proposed, and r²SCAN+rVV10, optB88-vdW and RPBE are single points on those structures. optB88-vdW is close kin to rev-vdW-DF2, so their agreement shows little, and RPBE has no dispersion, so it binds large fragments too weakly. A star marks what is adsorbed. Each fragment is alone in its cell on a clean face, where a film that grows is crowded and rough. Energies are electronic, with no zero-point energy unless they say so. The slab is Al56Ru56, with its lowest 56 atoms held, in a cell of 1.77 nm² by 25 Å, with a dipole correction. Its k-mesh is 2×2 shifted for structures and 3×3 shifted for energies, which are extrapolated from a Gaussian smearing of 0.2 eV. Each energy had a search for lower electronic states. rev-vdW-DF2's also tested for a magnet, and the other methods have spin only where it found one. Wavenumbers are with the slab held still, so by the reduced mass the stretch of a bond to one of its atoms is too low, by up to about half where that atom is much the lighter. Reactants and products are each at their lowest found, and apart, from runs that aren't among those timed here. Atoms count as bonded within 1.22 times the sum of their covalent radii plus 0.1 Å, and hollows of different stacking aren't told apart.", "search": "The learned potential PET-MAD began 32 scans, and refined the lowest, which it also tried at 24 other places. Another learned potential climbed from 32 copies of the lowest tops. A second search began from a low pose of Ru(CH2C(CH)CH2)(CO)3* that DFT had relaxed. DFT tried 1 of the lowest paths, and a lower one may exist. Moves between sites and conformers are taken to be faster than the step. One calculator jumped between all these structures, which is the likely cause of any warning on its trajectory's energy.", "known_errors": ["Against 15 barriers of small molecules on Ru, Rh, Ir and NiAl, derived from measurements (three are those of functionals that match molecular beams, one of them RPBE), the mean absolute error was 0.41 eV (46% of the mean size) in rev-vdW-DF2, 0.50 (55%) in r²SCAN+rVV10, 0.35 (39%) in optB88-vdW and 0.16 (18%) in RPBE. On average rev-vdW-DF2 put the 7 from the gas 0.56 eV (77%) too low, the 5 splittings on the surface 0.29 eV (31%) too low and the 3 recombinations 0.28 eV (22%) too high. In rev-vdW-DF2, 29 differences between them of over 0.2 eV (0.87 on average) were 58% off, and 86% had the right sign. So rev-vdW-DF2 missed our pass mark (0.2 eV and 25%, with differences under 50% off and 85% right in sign). RPBE met it. Trends between faces are barely tested. No measured case had a halogen, a precursor or a large ligand, or was on Mo or a silicide.", "In all 26 whole reactions that were checked against tabulated enthalpies (of metal halides, carbonyls and RuO₄), all four methods put the way from the gaseous precursor to the film too far uphill, by a mean 1.6 to 1.9 eV a molecule (47% to 57% of the mean size). Their spread doesn't show this error, and how it's shared among the steps is unknown.", "A random 162 steps were searched again on PET-MAD alone, about three times as hard and from another seed. In rev-vdW-DF2 its top was over 0.1 eV lower (about 14% of a typical barrier) in 24, and that much higher in 11. Only 10 of the lower ones were converged saddles that lead to the products, and those were at most 0.5 eV lower.", "As a test of the program alone, VASP made r²SCAN+rVV10 single points on the same structures for 1099 steps of smaller fragments without spin. Its barriers differed from our DFT code's by a mean 0.004 eV (0.6% of their mean size), and by at most 0.03."], "outcome": "The top is a saddle that was converged on DFT's forces, with a negative curvature along its mode. DFT relaxations from its two sides gave the structures before and after it. Those could stop at 0.05 eV/Å, so either may be a shelf and no true minimum.", "top_above_the_reactants_eV": {"rev-vdW-DF2": 0.73, "r²SCAN+rVV10": 0.75, "optB88-vdW": 0.7, "RPBE": 0.66, "range": "0.09 eV, 13% of their mean size (0.05 eV without RPBE)"}, "reaction_energy_eV": {"rev-vdW-DF2": 0.38, "r²SCAN+rVV10": 0.34, "optB88-vdW": 0.39, "RPBE": 0.21, "range": "0.18 eV, 55% of their mean size (0.05 eV without RPBE)", "signs": "agree"}, "rates": {"about": "By transition-state theory, at kT/h over the highest in free energy of the top and the two sides, with no tunnelling, diffusion or count of equivalent paths. Where two fragments meet, a constant is per site, and is to be multiplied by both coverages. The adsorbate's atoms vibrate harmonically on a rigid slab, with imaginary modes and those under 50 cm⁻¹ raised to that, which understates the entropy of what is loosely bound.", "°C": [200, 300, 400], "forward": {"rev-vdW-DF2_zero_point_change_to_the_top_eV": -0.05, "rev-vdW-DF2_prefactor_over_the_top_at_300_°C_per_s": "8.6e+12", "log10_rate_constant_per_s": {"rev-vdW-DF2": [5.6, 6.9, 7.9], "r²SCAN+rVV10": [5.4, 6.8, 7.7], "optB88-vdW": [6.0, 7.2, 8.1], "RPBE": [6.4, 7.6, 8.4], "range": [1.0, 0.8, 0.7], "range_without_RPBE": [0.6, 0.4, 0.4]}}, "backward": {"rev-vdW-DF2_zero_point_change_to_the_top_eV": 0.01, "rev-vdW-DF2_prefactor_over_the_top_at_300_°C_per_s": "2.4e+12", "log10_rate_constant_per_s": {"rev-vdW-DF2": [8.5, 9.2, 9.7], "r²SCAN+rVV10": [7.9, 8.7, 9.2], "optB88-vdW": [9.0, 9.6, 10.0], "RPBE": [7.5, 8.3, 8.9], "range": [1.5, 1.3, 1.1], "range_without_RPBE": [1.1, 0.9, 0.8]}}}, "in_rev-vdW-DF2": {"apart": {"Ru(CH2C(CH)CH2)(CO)3*": "Ru to 2 Al and 2 Ru; C to 1 Ru (×3); C to 1 Al and 1 Ru; C to 1 Al and 2 Ru (×3); O to 1 Ru", "Ru(CO)3*": "Ru to 2 Al and 2 Ru; C to 1 Al and 2 Ru (×3); O to 1 Ru", "CH2C(CH)CH2*": "C to 2 Ru; C to 1 Al and 1 Ru (×2); C to 1 Ru"}, "along_the_path": {"before": {"eV_against_the_top_on_the_structures_mesh": -0.08, "parting_Ru1–C5_Å": 2.3, "bonded": "Ru to 2 Al and 2 Ru; C to 1 Al and 2 Ru (×4); C to 1 Ru (×2); O to 1 Ru (×2)"}, "top": {"eV_against_the_top_on_the_structures_mesh": 0.0, "parting_Ru1–C5_Å": 2.62, "bonded": "Ru to 2 Al and 2 Ru; C to 1 Al and 2 Ru (×4); C to 1 Ru (×2); O to 1 Ru (×2)"}, "after": {"eV_against_the_top_on_the_structures_mesh": -0.22, "parting_Ru1–C5_Å": 3.1, "bonded": "Ru to 2 Al and 2 Ru; C to 1 Al and 2 Ru (×4); C to 1 Ru (×2); C to 1 Al and 1 Ru; O to 1 Ru (×2)"}}, "at_the_top": {"bonds_to_the_slab_Å": {"Ru1–Al(s)": [2.43, 2.61], "Ru1–Ru(s)": [2.73, 2.84], "C2–Ru(s)": [2.11, 2.25], "C2–Al(s)": [2.21], "C4–Ru(s)": [2.13], "C8–Ru(s)": [2.27], "C11–Ru(s)": [2.09, 2.27], "C11–Al(s)": [2.25], "O12–Ru(s)": [2.33], "C13–Ru(s)": [1.97, 2.05], "C13–Al(s)": [2.43], "C15–Ru(s)": [2.1, 2.17], "C15–Al(s)": [2.29], "O16–Ru(s)": [2.26]}, "own_bonds_Å": {"C2–C4": 1.48, "C4–C5": 1.45, "C4–C8": 1.44, "Ru1–C11": 2.07, "C11–O12": 1.24, "Ru1–O14": 2.25, "C13–O14": 1.24, "Ru1–C15": 2.01, "C15–O16": 1.25}, "bader_charge_e": -3.21, "bader_charges_e": {"Ru1": 0.03, "C2": -0.59, "C4": -0.06, "C5": -0.18, "C8": -0.27, "C11": 0.29, "O12": -1.06, "C13": 0.36, "O14": -1.09, "C15": 0.28, "O16": -1.06}, "work_function_eV": {"clean": 4.91, "with_it": 4.97}, "d_band_centre_of_the_bonded_atoms_when_clean_eV": -0.83, "largest_move_of_a_slab_atom_Å": 0.23, "wavenumbers_cm-1": "49i 122 135 144 155 170 174 183 193 215 227 257 271 319 324 340 357 359 372 387 399 399 419 430 529 543 611 648 766 771 788 868 974 983 1009 1147 1251 1312 1404 1420 1435 1465 1494 2753 2928 2996 3036 3097", "structure_Å": "Ru1 0.00 0.00 1.83; C2 2.71 3.66 1.55; H3 3.41 2.89 1.96; C4 1.41 3.47 2.22; C5 1.01 2.21 2.80; H6 0.13 2.24 3.45; H7 1.83 1.56 3.12; C8 0.43 4.52 2.02; H9 0.80 5.55 2.17; H10 -0.55 4.38 2.47; C11 -0.42 -2.01 1.57; O12 -0.91 -2.87 2.31; C13 -2.51 0.57 1.40; O14 -2.07 0.50 2.56; C15 1.93 -0.45 1.51; O16 2.94 -0.32 2.23; Al(s) 1.07 0.84 -0.18; Al(s) -1.42 -0.94 -0.15; Ru(s) -1.44 1.65 0.02; Ru(s) 1.12 -1.86 0.17; Al(s) 3.52 2.44 -0.10; Ru(s) 0.99 3.38 0.14; Ru(s) 3.45 5.06 0.16; Ru(s) -1.34 -3.49 0.11; Ru(s) -3.84 -0.08 0.11; Ru(s) 3.52 -0.14 0.06"}}, "notes": ["Whatever has over nine atoms other than H is in a wider cell than the rest. Each energy is taken against its own cell's clean slab."], "doubts": ["Some of these results are doubtful; see the notes after them."], "notes_on_the_results": {"doubts": ["Ru(CH2C(CH)CH2)(CO)3* has a ligand that touches its Ru only by another atom than the usual C, which is 2.57 Å away."]}, "run_times": ["a search for a fragment's poses with the learned potential PET-MAD (128 atoms): 1,871 s on 16 vCPUs (Intel Xeon).", "a search for a step's saddles with the learned potential PET-MAD, 2 runs (128 atoms): 735 to 1,435 s each on 16 vCPUs (AMD EPYC, Intel Xeon).", "rev-vdW-DF2 search for a saddle and its ends in our DFT code, with the learned potential PET-MAD choosing the steps, 2 runs (128 atoms): 749 to 795 s each on 16 vCPUs (AMD EPYC, Intel Xeon).", "rev-vdW-DF2 relaxation of a slab in our DFT code (112 atoms): 59 s on 16 vCPUs (Intel Xeon).", "rev-vdW-DF2 single point on a slab in our DFT code, with a search for lower electronic states, 3 runs (112 to 128 atoms): 43 to 1,091 s each on 16 vCPUs (AMD EPYC, Intel Xeon).", "r²SCAN+rVV10 single point on a slab in our DFT code, with a search for lower electronic states, 2 runs (112 to 128 atoms): 177 to 312 s each on 16 vCPUs (AMD EPYC).", "optB88-vdW single point on a slab in our DFT code, with a search for lower electronic states, 2 runs (112 to 128 atoms): 170 to 302 s each on 16 vCPUs (AMD EPYC, Intel Xeon).", "RPBE single point on a slab in our DFT code, with a search for lower electronic states, 2 runs (112 to 128 atoms): 69 to 139 s each on 16 vCPUs (AMD EPYC, Intel Xeon).", "searches for saddles and their ends with a learned potential, and not DFT (128 atoms): 38 s on one shared H100.", "rev-vdW-DF2 force constants of an adsorbate by finite differences in our DFT code, 3 runs (128 atoms): 1,299 to 2,363 s each on 16 vCPUs (Intel Xeon)."]}